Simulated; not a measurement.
{"formula": "Ba2GdInSe5", "space_group": "Cmc2_1", "property": "relaxed structure and ground state", "method": {"name": "r²SCANh", "program": "dft", "in_general": "The crystal is relaxed with density functional theory in a plane-wave PAW code, using r²SCANh, a hybrid of r²SCAN with a tenth of exact exchange, with spin. DFT starts from a learned potential's guess (PET-MAD or PET-OMat) where that lies near the starting structure, and from the starting structure too where the guess goes far. A few collinear magnetic orders are tried wherever a moment survives, and the relaxation keeps the starting symmetry unless such an order lowers it. All this is at 0 K, for perfectly ordered crystals, without zero-point energy, spin–orbit coupling, a Hubbard U or long-range dispersion forces. Here r²SCAN relaxes each crystal first and searches its magnetic orders. r²SCANh then relaxes it again on a coarser k-mesh, and its energy is corrected to the usual mesh by the change that r²SCAN shows between the two. That leaves an error of about 2 meV per atom in an insulator, and up to 20 in a metal. Where both functionals give a crystal no moments and a gap of over 0.15 eV, and r²SCAN shows that the coarser mesh displaces its structure, that is corrected in the same way."}, "structure": {"cell": {"a": 4.3, "b": 19.05, "c": 13.433}, "sites": [["Ba", "4a", 0, 0.1168, 0], ["Ba", "4a", 0, 0.1313, 0.366], ["Gd", "4a", 0, 0.2105, 0.6619], ["In", "4a", 0, 0.4463, 0.2447], ["Se", "4a", 0, 0.0496, 0.6333], ["Se", "4a", 0, 0.2909, 0.0208], ["Se", "4a", 0, 0.3135, 0.3113], ["Se", "4a", 0, 0.3562, 0.68], ["Se", "4a", 0, 0.4957, 0.9134]], "relaxed_in": "r²SCANh", "starting_structure": "a measured one from the Crystallography Open Database", "before_relaxation": {"space_group": "Cmc2_1", "cell": {"a": 4.269, "b": 18.79, "c": 13.269}, "sites": [["Ba", "4a", 0, 0.1166, 0], ["Ba", "4a", 0, 0.1319, 0.3678], ["Gd", "4a", 0, 0.2109, 0.664], ["In", "4a", 0, 0.4485, 0.2447], ["Se", "4a", 0, 0.0491, 0.6321], ["Se", "4a", 0, 0.2909, 0.0217], ["Se", "4a", 0, 0.3138, 0.314], ["Se", "4a", 0, 0.3581, 0.6814], ["Se", "4a", 0, 0.495, 0.9157]]}}, "values": {"volume_Å3_per_atom": 30.57, "density_g_per_cm3": 5.68, "formation_energy_eV_per_atom": -1.964, "band_gap_eV": 2.17, "least_direct_gap_eV": 2.17, "magnetic_order": "antiferromagnetic", "net_spin_moment_μB_per_formula_unit": 0.0, "largest_atomic_spin_moment_μB": 7.01}, "measured": ["Measured at 153 K: a = 4.269 Å, b = 18.790 Å and c = 13.269 Å (Yin et al., Inorganic Chemistry, 2012; COD 4329521). The relaxed volume is 3.4% larger. In the measured cell, the relaxed fractional coordinates put every atom within 0.05 Å of its measured place."], "notes_on_the_results": {"notes": ["Relaxed Ba₂GdInSe₅: space group Cmc2_1, 18 atoms in the primitive cell, 30.57 Å³ per atom, 5.68 g/cm³", "Neighbours: Ba1 and Ba2 have 8 Se at 3.28 to 3.91 Å [more Se from 4.65 Å]. Gd has 6 Se at 2.78 to 3.09 Å [GdSe₆ octahedron, uneven bonds, angles 84 to 97°]. In has 4 Se (1 at 2.52, 2 at 2.62 and 1 at 2.68 Å) [InSe₄, with angles of 96, 103, 110 and 120°]. Se1 has 2 In at 2.62 Å (110° apart), 1 Gd at 3.09 Å and 2 Ba at 3.64 and 3.91 Å. Se2 has 2 Gd at 2.87 Å (97° apart) and 3 Ba (1 at 3.33 and 2 at 3.34 Å). Se3 has 1 In at 2.68 Å, 2 Gd at 2.98 Å and 3 Ba (1 at 3.55 and 2 at 3.58 Å). Se4 has 1 Gd at 2.78 Å and 4 Ba (2 at 3.28 and 2 at 3.31 Å). Se5 has 1 In at 2.52 Å and 4 Ba (2 at 3.30 and 2 at 3.36 Å). The shortest Gd–In distance is 3.85 Å.", "Formation energy: −1.964 eV per atom, from bcc Ba (space group Im-3m), ferromagnetic hcp Gd (space group P6_3/mmc), tetragonal In (space group I4/mmm) and trigonal Se (space group P3_121).", "Magnetism: undecided, since r²SCANh can't rank its best parallel and opposed orders. The results here are for the one that is antiferromagnetic, with no net moment. Spins are opposed in all of the Gd–Gd pairs at 4.30 Å. The spins form (110) layers 1.8 to 2.4 Å apart, two up and two down. The moments within atomic spheres, whose radii are about 0.4 of each atom's shortest bond and so grow with it, are Gd ±7.01 μB. r²SCAN searched the magnetic orders from seven collinear starts, and its best with opposed spins was then relaxed in r²SCANh, as were parallel spins. In r²SCANh it lies 0.7 meV per Gd below them, which is too little to rank them. The order that can't be ranked against this one has a net moment. In r²SCAN itself, the best order with opposed spins lies 0.9 meV per Gd below parallel spins.", "r²SCAN had relaxed the crystal to 30.62 Å³ per atom.", "Band gap (r²SCANh): 2.17 eV, direct. That is in the zone of the magnetic cell, which is twice as large as the crystal's primitive cell and folds its bands. On this structure r²SCAN's gap is 1.63 eV, and direct."]}, "run_times": {"this_calculation": ["r²SCAN single point, 8 runs (spin-polarised): from 18 s (18 atoms, 10 k-points, light settings) to 50 s (18 atoms, 20 k-points) on 4 vCPUs, summing to 4.0 min.", "r²SCAN single point, 9 runs (spin-polarised): from 21 s (36 atoms, 6 k-points) to 2.2 min (36 atoms, 40 k-points) on 16 vCPUs, summing to 7.2 min.", "r²SCAN relaxation (18 atoms, 20 k-points, spin-polarised, 5 steps): 43 s on 16 vCPUs (AMD EPYC).", "r²SCANh single point, 2 runs (36 atoms, spin-polarised): 93 s (4 k-points) and 1.8 min (6 k-points) on 32 vCPUs.", "r²SCANh single point (18 atoms, 12 k-points, spin-polarised): 1.7 min on 16 vCPUs (AMD EPYC).", "PBEsol+U single point, 2 runs (spin-polarised): 18 s (18 atoms, 10 k-points) and 28 s (36 atoms, 4 k-points) on 4 vCPUs (AMD EPYC).", "r²SCANh single point (36 atoms, 6 k-points, spin-polarised): 37 min on 32 vCPUs (Intel Xeon).", "r²SCANh single point (18 atoms, 12 k-points, spin-polarised): 6.5 min on 16 vCPUs (AMD EPYC).", "r²SCANh relaxation (36 atoms, 6 k-points, spin-polarised, 6 steps): 11 min on 32 vCPUs (Intel Xeon).", "r²SCANh relaxation (18 atoms, 12 k-points, spin-polarised, 5 steps): 1.9 min on 16 vCPUs (AMD EPYC).", "r²SCAN single point with band energies, 2 runs (36 atoms, 40 k-points, spin-polarised): 94 s (bands at 7 k-points) and 3.5 min (bands at 64 k-points) on 16 vCPUs (AMD EPYC).", "Together these used 34 vCPU-hours."]}}